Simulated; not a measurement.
{"formula": "Rh6Zn5Si", "space_group": "Immm", "property": "surface energy and work function", "of": {"face": "(0 1 1)", "termination": "half a plane of Zn, with Rh at 0.53 Å, Zn at 0.89 Å and Rh at 1.43 Å beneath it as cut"}, "method": {"name": "r²SCAN on a slab", "program": "dft", "known_error": "In our r²SCAN tests, work functions were 0.2 eV too low on average and up to 0.7 (37 faces of 16 crystals), and five elements' mean surface energies within 21% of measurement; compounds' are untested."}, "notes": ["The surface stress is rough: in our test on one face of a metal, it went from 0.8 to 1.9 N/m with the mesh and the thickness.", "The cut leaves half of one plane on each side, and a face that ends in a whole plane can have very different values.", "The cut breaks 41.1 Rh–Zn (2.54 to 2.63 Å), 13.7 Rh–Rh (3.08 Å) and 13.7 Zn–Zn (2.95 to 2.99 Å) bonds per nm², for the two new faces together.", "The slab is bare and stoichiometric. A learned potential (PET-OMat) chose its cut and starting positions, from which r²SCAN relaxed it. A reconstruction may have been missed, and no other thickness was tried."], "structure": {"cell": {"a": 4.191, "b": 5.974, "c": 12.57}, "sites": [["Rh", "4g", 0, 0.2652, 0], ["Rh", "8l", 0, 0.2418, 0.3397], ["Zn", "2b", 0, 0.5, 0.5], ["Zn", "4i", 0, 0, 0.1657], ["Zn", "4j", 0.5, 0, 0.3244], ["Si", "2c", 0.5, 0.5, 0]], "relaxed_in": "r²SCAN", "starting_structure": "a guess, made by putting other elements into another crystal's structure, and relaxing or resizing it with learned potentials", "slab": {"atoms": 48, "thickness_A": 10.8, "surface_cell": {"a": 4.19, "b": 13.92, "gamma": 90.0}}}, "values": {"surface_energy_J_per_m2": 2.12, "work_function_eV": 4.26, "tensile_surface_stress_averaged_over_directions_N_per_m": 1.3, "outer_atoms_move_out_from_slab_middle_A": {"Zn": -0.06}}, "ground_state": {"method": "r²SCAN", "program": "dft", "energy_above_hull_meV_per_atom": 0, "magnetic_order": "none"}, "notes_on_the_results": {"notes": ["Another cut of this face gives 2.14 J/m², as the mean of its two sides."]}, "run_times": {"this_property": ["The learned potential PET-OMat, first guess at the structure, which DFT may not use (12 atoms): 8 s on 4 vCPUs (AMD EPYC).", "The learned potential PET-OMat, screening and relaxations of candidate slabs, 3 runs (at most 112 atoms): from 18 s (1 face) to 3.6 min (15 faces) on 16 vCPUs (AMD EPYC), summing to 4.8 min.", "r²SCAN relaxation in a fixed cell, 4 runs (cell with vacuum): from 17 s (24 atoms, 63 k-points, 4 steps) to 63 s (48 atoms, 27 k-points, 5 steps) on 16 vCPUs, summing to 2.2 min.", "r²SCAN single point, 8 runs: from 15 s (24 atoms, 130 k-points, cell with vacuum) to 3.0 min (24 atoms, 104 k-points, cell with vacuum) on 16 vCPUs, summing to 9.4 min.", "Together these used 4.4 vCPU-hours.", "These runs were for 4 cuts of its faces together."]}}